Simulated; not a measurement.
{"formula": "KBaCrS4", "space_group": "P2_1/m", "property": "orbital make-up of the electronic states", "method": {"name": "r²SCAN+rVV10, with Löwdin's projections of the states", "program": "our DFT code", "known_error": "In our tests on 61 crystals, our DFT code and VASP agreed within 0.05 eV on a centre and 1 point on a share nine times in ten, but another choice of orbitals often changes a share by 10 to 60% of itself, and typically moves a centre by 0.1 eV, or by 0.3 for an early metal's d and 0.7 for a metal's p."}, "notes": ["Our DFT code projects the states on free atoms' orbitals, made orthogonal by Löwdin's method, and our own script averages over energy, so counts and shares are approximate.", "A shell's centre is the mean energy of the middle 80% of its filled states, over all its element's atoms, and its marks are the means around their 10% and 90% points. Its count includes its share of the bonds, so a formally empty shell has one too.", "Energies are from the Fermi level, and states are counted down to −17 eV. A shell may have gaps between its marks, so its centre is a mean and needn't be a level. Weight in a distant band can pull a mark far out, and the centre too.", "Densities of states are of both spins, and are converged to about 5%, except beside narrow peaks and in dips. Those at the Fermi level are averaged over about 0.1 eV, so beside a steep edge they take in its tail.", "The empty d shell of K isn't projected on, though those of Ca, Sr and Ba are. So the other atoms' figures take in part of that weight, and can read up to about a fifth higher than they would beside one of those three.", "The rest of the states lies in shells that aren't named, such as most elements' outer s, or in no orbital, as between the atoms. Most metals' empty p shells aren't projected on, so their neighbours' counts and shares take in part of that weight.", "The empty d shell of Ba is projected on for the shares, and not for the counts.", "The d shell of Ba is wide enough to take in part of the neighbours' states, so its weight at the Fermi level can be too high.", "These states are calculated without spin–orbit coupling, which would split Ba 5p.", "The remaining notes are on the crystal's structure and ground state.", "Without a U, r²SCAN+rVV10 can turn an insulating sulfide or selenide with moments into a metal, as r²SCAN did GaV₄S₈ in our tests, though most such metals had no gap in HSE06 either.", "r²SCAN+rVV10 can give a metal moments that are too large, or that the real one lacks, and can choose the wrong order."], "values": {"filled_shells": {"K 3p": {"electrons_per_atom": 6.0, "centre_eV": -13.61, "lower_mark_eV": -13.8, "upper_mark_eV": -13.3}, "Ba 5p": {"electrons_per_atom": 6.0, "centre_eV": -12.59, "lower_mark_eV": -13.5, "upper_mark_eV": -11.7}, "Cr 3d": {"electrons_per_atom": 4.9, "centre_eV": -3.23, "lower_mark_eV": null, "upper_mark_eV": -1.2}, "S 3p": {"electrons_per_atom": 4.8, "centre_eV": -2.65, "lower_mark_eV": -3.9, "upper_mark_eV": -1.2}}, "states_at_the_fermi_level_per_eV_per_atom": 0.36, "mean_states_per_eV_per_atom_in_ranges_from_the_fermi_level": {"−1.5 to 0 eV": 0.43, "−0.3 to 0 eV": 0.46, "0 to 0.3 eV": 0.39, "0 to 1.5 eV": 0.31}, "shares_at_the_fermi_level_percent": {"Cr 3d": 47, "S 3p": 45, "Ba 5d": 3, "the rest": 5}, "states_at_the_fermi_level_per_eV_per_atom_of_its_element": {"Ba 5d": 0.087, "Cr 3d": 1.17, "S 3p": 0.28}}, "structure": {"cell": {"a": 6.587, "b": 6.569, "c": 9.041, "beta": 108.92}, "sites": [["K", "2e", 0.1743, 0.25, 0.4113], ["Ba", "2e", 0.2787, 0.25, 0.967], ["Cr", "2e", 0.6753, 0.25, 0.7756], ["S", "2e", 0.8302, 0.25, 0.0264], ["S", "2e", 0.8972, 0.25, 0.6527], ["S", "4f", 0.4721, 0.5048, 0.7209]], "relaxed_in": "r²SCAN+rVV10", "starting_structure": "a calculated one from the Alexandria database"}, "ground_state": {"method": "r²SCAN+rVV10", "program": "our DFT code", "energy_above_hull_meV_per_atom": 95, "magnetic_order": "ferromagnetic"}, "notes_on_the_results": {"notes": ["Part of Cr 3d lies far down, among the s bands, which pull its lower mark down to −6.1 eV, so that isn't given as a value.", "Within 1.5 eV of the Fermi level the density of states, per eV and atom and averaged over about 0.1 eV, is highest (1.25) at −1.25 eV. It stays above half of that from −1.83 to −1.07 eV, which reaches beyond those 1.5 eV. Unaveraged, it is under 0.002, as in a gap or a very light band, from about −0.72 to −0.32 eV."]}, "run_times": {"this_property": ["Our DFT code, r²SCAN+rVV10 single point with density of states, 2 runs (14 atoms, 144 k-points, 880-point k-mesh for the density of states, spin-polarised): 91 s to 3.0 min each on 16 vCPUs.", "Of these, the runs added for the analysis of the shells (methods run: r²SCAN+rVV10) used 24 vCPU-minutes.", "Of these, the runs added for the analysis of the Fermi level (methods run: r²SCAN+rVV10) used 47 vCPU-minutes.", "A calculation may also rest on runs that weren't added for it."]}}